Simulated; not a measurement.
{"material": "amorphous Pr₀.₈Be₀.₂O₀.₈₅N₀.₃₇ on GaN", "family": "amorphous insulators on GaN and silicon carbide", "design": {"channel": "GaN", "host": "Pr", "guest": "Be", "share": 0.2, "nitrogen": 0.3}, "what": "one periodic stack of amorphous Pr₀.₈Be₀.₂O₀.₈₅N₀.₃₇ and GaN(0001), with two interfaces", "formula": "Be10Ga120Pr40H18N140O49", "method": "Quenched from the melt with the learned potential PET-MAD, and partly relaxed in r²SCAN (our DFT code) with the channel's inner planes held. The barriers use this stack's line-up, HSE06 edges for the channel, and dielectric-dependent PBE0 edges for the vibrating glass. The channel is two mirrored halves, whose backs are capped with hydrogen and face each other across a gap.", "check_against_measurements": {"summary": "Barriers for holes were compared with 18 photoemission values from three groups, mostly of simple oxides on GaN. A change of insulator within one group's values was 0.63 eV off, against 1.03 eV for predicting no change, but among the metal oxides alone it was hardly better than predicting no change. Barriers for electrons failed the same check (1.6 eV off, no better than no change), and oxynitrides, the interface's own dipole and the other properties are unchecked.", "properties": {"barrier for holes": {"bar": "missed, with an error in a change of 0.63 eV, where 0.5 was allowed and predicting no change gives 1.03", "least_change_taken_as_resolved": "0.65 eV"}}, "failed": {"barrier for electrons": "an error in a change of 1.63 eV, against a bar of 0.50 and 1.60 for predicting no change"}}, "known_limit": "Against 12 measured cases on GaN and SiC, ten of this method's conduction edges were within about 0.8 eV, as often high as low. MgO's was about 3 eV too low, and that of an oxide of Al and Ti 1.5 eV too high. So a change in the barrier for electrons between insulators was no better than predicting none. Where our DFT code holds a lanthanide's 4f shell in the core, it uses pslibrary's PAW files with an added f projector. That projector was set by agreement with VASP, so a repeat in VASP isn't wholly independent.", "caveats": ["The learned potential treated Pr as La. DFT has Pr with its 4f shell in the core, so the edges leave out any 4f levels.", "By our own rule, a cell is partly crystallised if its cations' strongest Bragg peak is over half a perfect crystal's. Glassy ones have 0.15 to 0.4 of it, and some lie between.", "The hybrid's gaps of these glasses can miss those of real films by about 2 eV either way. Silica's is 9.9 eV against a measured 8.9 (Afanas'ev and Stesmans, 2000), and MgO's barriers on GaN are 2.3 eV for holes and 0.1 for electrons, against a measured 1.2 and 2.8 (Supardan and colleagues, 2019)."], "quench_ps": 13.8, "partly_crystallised": false, "strongest_bragg_peak_of_the_cations": 0.217, "barriers_ev": {"electrons": 0.973, "holes": -0.913}, "r2scan_gap_at_one_k_point_ev": 1.352, "largest_force_left_ev_angstrom": 0.086, "structure_from_learned_potential": {"lattice_angstrom": [[9.567, 5.524, 0.0], [-9.567, 5.524, 0.0], [0.0, 0.0, 49.794]], "sites_fractional": [["Ga", 0.0023, 0.4911, 0.5641], ["Ga", 0.1684, 0.8444, 0.5697], ["Ga", 0.9932, 0.0085, 0.5635], ["Ga", 0.1835, 0.328, 0.5606], ["Ga", 0.3311, 0.6669, 0.5638], ["Ga", 0.3385, 0.187, 0.5636], ["Ga", 0.4778, 0.4786, 0.5609], ["Ga", 0.6621, 0.8237, 0.5548], ["Ga", 0.514, 0.0045, 0.5654], ["Ga", 0.6696, 0.3304, 0.5642], ["Ga", 0.8415, 0.665, 0.5679], ["Ga", 0.856, 0.1557, 0.5621], ["N", 0.1653, 0.6719, 0.5532], ["N", 0.3435, 0.0106, 0.5548], ["N", 0.1643, 0.1569, 0.5481], ["N", 0.3318, 0.5068, 0.5478], ["N", 0.4979, 0.8327, 0.5508], ["N", 0.5103, 0.3329, 0.548], ["N", 0.6599, 0.653, 0.5534], ["N", 0.8258, 0.9854, 0.546], ["N", 0.6839, 0.1672, 0.5524], ["N", 0.8377, 0.4981, 0.5517], ["N", 0.9999, 0.8384, 0.5532], ["N", 0.0126, 0.3312, 0.55], ["Ga", 0.1657, 0.6679, 0.5128], ["Ga", 0.3337, 0.0012, 0.5132], ["Ga", 0.1662, 0.1649, 0.5099], ["Ga", 0.3327, 0.5014, 0.5097], ["Ga", 0.4974, 0.8334, 0.5105], ["Ga", 0.5013, 0.3322, 0.51], ["Ga", 0.6669, 0.6622, 0.5112], ["Ga", 0.8344, 0.0003, 0.5083], ["Ga", 0.669, 0.1671, 0.5122], ["Ga", 0.8337, 0.4996, 0.5122], ["Ga", 0.0005, 0.8342, 0.5131], ["Ga", 0.0018, 0.3342, 0.5109], ["N", 0.0, 0.5, 0.4985], ["N", 0.1667, 0.8333, 0.4985], ["N", 0.0, 0.0, 0.4985], ["N", 0.1667, 0.3333, 0.4985], ["N", 0.3333, 0.6667, 0.4985], ["N", 0.3333, 0.1667, 0.4985], ["N", 0.5, 0.5, 0.4985], ["N", 0.6667, 0.8333, 0.4985], ["N", 0.5, 0.0, 0.4985], ["N", 0.6667, 0.3333, 0.4985], ["N", 0.8333, 0.6667, 0.4985], ["N", 0.8333, 0.1667, 0.4985], ["Ga", 0.0, 0.5, 0.4592], ["Ga", 0.1667, 0.8333, 0.4592], ["Ga", 0.0, 0.0, 0.4592], ["Ga", 0.1667, 0.3333, 0.4592], ["Ga", 0.3333, 0.6667, 0.4592], ["Ga", 0.3333, 0.1667, 0.4592], ["Ga", 0.5, 0.5, 0.4592], ["Ga", 0.6667, 0.8333, 0.4592], ["Ga", 0.5, 0.0, 0.4592], ["Ga", 0.6667, 0.3333, 0.4592], ["Ga", 0.8333, 0.6667, 0.4592], ["Ga", 0.8333, 0.1667, 0.4592], ["N", 0.1667, 0.6667, 0.4463], ["N", 0.3333, 1.0, 0.4463], ["N", 0.1667, 0.1667, 0.4463], ["N", 0.3333, 0.5, 0.4463], ["N", 0.5, 0.8333, 0.4463], ["N", 0.5, 0.3333, 0.4463], ["N", 0.6667, 0.6667, 0.4463], ["N", 0.8333, 1.0, 0.4463], ["N", 0.6667, 0.1667, 0.4463], ["N", 0.8333, 0.5, 0.4463], ["N", 0.0, 0.8333, 0.4463], ["N", 1.0, 0.3333, 0.4463], ["Ga", 0.1667, 0.6667, 0.407], ["Ga", 0.3333, 1.0, 0.407], ["Ga", 0.1667, 0.1667, 0.407], ["Ga", 0.3333, 0.5, 0.407], ["Ga", 0.5, 0.8333, 0.407], ["Ga", 0.5, 0.3333, 0.407], ["Ga", 0.6667, 0.6667, 0.407], ["Ga", 0.8333, 1.0, 0.407], ["Ga", 0.6667, 0.1667, 0.407], ["Ga", 0.8333, 0.5, 0.407], ["Ga", 0.0, 0.8333, 0.407], ["Ga", 1.0, 0.3333, 0.407], ["N", 0.0, 0.5, 0.3941], ["N", 0.1667, 0.8333, 0.3941], ["N", 0.0, 0.0, 0.3941], ["N", 0.1667, 0.3333, 0.3941], ["N", 0.3333, 0.6667, 0.3941], ["N", 0.3333, 0.1667, 0.3941], ["N", 0.5, 0.5, 0.3941], ["N", 0.6667, 0.8333, 0.3941], ["N", 0.5, 0.0, 0.3941], ["N", 0.6667, 0.3333, 0.3941], ["N", 0.8333, 0.6667, 0.3941], ["N", 0.8333, 0.1667, 0.3941], ["Ga", 0.0, 0.5, 0.3548], ["Ga", 0.1667, 0.8333, 0.3548], ["Ga", 0.0, 0.0, 0.3548], ["Ga", 0.1667, 0.3333, 0.3548], ["Ga", 0.3333, 0.6667, 0.3548], ["Ga", 0.3333, 0.1667, 0.3548], ["Ga", 0.5, 0.5, 0.3548], ["Ga", 0.6667, 0.8333, 0.3548], ["Ga", 0.5, 0.0, 0.3548], ["Ga", 0.6667, 0.3333, 0.3548], ["Ga", 0.8333, 0.6667, 0.3548], ["Ga", 0.8333, 0.1667, 0.3548], ["N", 0.1667, 0.6667, 0.342], ["N", 0.3333, 1.0, 0.342], ["N", 0.1667, 0.1667, 0.342], ["N", 0.3333, 0.5, 0.342], ["N", 0.5, 0.8333, 0.342], ["N", 0.5, 0.3333, 0.342], ["N", 0.6667, 0.6667, 0.342], ["N", 0.8333, 1.0, 0.342], ["N", 0.6667, 0.1667, 0.342], ["N", 0.8333, 0.5, 0.342], ["N", 0.0, 0.8333, 0.342], ["N", 1.0, 0.3333, 0.342], ["H", 0.3333, 1.0, 0.3215], ["H", 0.1667, 0.1667, 0.3215], ["H", 0.3333, 0.5, 0.3215], ["H", 0.5, 0.8333, 0.3215], ["H", 0.6667, 0.6667, 0.3215], ["H", 0.6667, 0.1667, 0.3215], ["H", 0.8333, 0.5, 0.3215], ["H", 0.0, 0.8333, 0.3215], ["H", 1.0, 0.3333, 0.3215], ["Ga", 0.9947, 0.5105, 0.9974], ["Ga", 0.1767, 0.8442, 0.9945], ["Ga", 0.0164, 0.0221, 0.9982], ["Ga", 0.1553, 0.3069, 0.0014], ["Ga", 0.3265, 0.6554, 0.9998], ["Ga", 0.3393, 0.1662, 0.0096], ["Ga", 0.4949, 0.4993, 0.0099], ["Ga", 0.6554, 0.8466, 0.999], ["Ga", 0.5175, 0.994, 0.9987], ["Ga", 0.6532, 0.3425, 0.9971], ["Ga", 0.8361, 0.6858, 0.9956], ["Ga", 0.8358, 0.1819, 0.0002], ["N", 0.1657, 0.6723, 0.0107], ["N", 0.3467, 0.0013, 0.0115], ["N", 0.1741, 0.1624, 0.018], ["N", 0.3206, 0.4865, 0.0134], ["N", 0.486, 0.8208, 0.0156], ["N", 0.4998, 0.3362, 0.017], ["N", 0.6616, 0.6744, 0.0112], ["N", 0.8361, 0.0074, 0.0111], ["N", 0.6651, 0.1761, 0.0116], ["N", 0.8268, 0.5091, 0.0103], ["N", 0.0076, 0.8458, 0.0101], ["N", 0.0055, 0.3445, 0.0126], ["Ga", 0.1659, 0.6675, 0.0507], ["Ga", 0.3343, 0.9955, 0.0522], ["Ga", 0.1654, 0.1659, 0.0554], ["Ga", 0.3289, 0.499, 0.0534], ["Ga", 0.4984, 0.8316, 0.0533], ["Ga", 0.5021, 0.3331, 0.0555], ["Ga", 0.6704, 0.6714, 0.0524], ["Ga", 0.8344, 0.0013, 0.0513], ["Ga", 0.6661, 0.168, 0.0514], ["Ga", 0.8328, 0.5014, 0.0505], ["Ga", 0.0022, 0.8357, 0.0503], ["Ga", 0.0003, 0.3358, 0.0519], ["N", 0.0, 0.5, 0.065], ["N", 0.1667, 0.8333, 0.065], ["N", 0.0, 0.0, 0.065], ["N", 0.1667, 0.3333, 0.065], ["N", 0.3333, 0.6667, 0.065], ["N", 0.3333, 0.1667, 0.065], ["N", 0.5, 0.5, 0.065], ["N", 0.6667, 0.8333, 0.065], ["N", 0.5, 0.0, 0.065], ["N", 0.6667, 0.3333, 0.065], ["N", 0.8333, 0.6667, 0.065], ["N", 0.8333, 0.1667, 0.065], ["Ga", 0.0, 0.5, 0.1043], ["Ga", 0.1667, 0.8333, 0.1043], ["Ga", 0.0, 0.0, 0.1043], ["Ga", 0.1667, 0.3333, 0.1043], ["Ga", 0.3333, 0.6667, 0.1043], ["Ga", 0.3333, 0.1667, 0.1043], ["Ga", 0.5, 0.5, 0.1043], ["Ga", 0.6667, 0.8333, 0.1043], ["Ga", 0.5, 0.0, 0.1043], ["Ga", 0.6667, 0.3333, 0.1043], ["Ga", 0.8333, 0.6667, 0.1043], ["Ga", 0.8333, 0.1667, 0.1043], ["N", 0.1667, 0.6667, 0.1172], ["N", 0.3333, 1.0, 0.1172], ["N", 0.1667, 0.1667, 0.1172], ["N", 0.3333, 0.5, 0.1172], ["N", 0.5, 0.8333, 0.1172], ["N", 0.5, 0.3333, 0.1172], ["N", 0.6667, 0.6667, 0.1172], ["N", 0.8333, 1.0, 0.1172], ["N", 0.6667, 0.1667, 0.1172], ["N", 0.8333, 0.5, 0.1172], ["N", 0.0, 0.8333, 0.1172], ["N", 1.0, 0.3333, 0.1172], ["Ga", 0.1667, 0.6667, 0.1565], ["Ga", 0.3333, 1.0, 0.1565], ["Ga", 0.1667, 0.1667, 0.1565], ["Ga", 0.3333, 0.5, 0.1565], ["Ga", 0.5, 0.8333, 0.1565], ["Ga", 0.5, 0.3333, 0.1565], ["Ga", 0.6667, 0.6667, 0.1565], ["Ga", 0.8333, 1.0, 0.1565], ["Ga", 0.6667, 0.1667, 0.1565], ["Ga", 0.8333, 0.5, 0.1565], ["Ga", 0.0, 0.8333, 0.1565], ["Ga", 1.0, 0.3333, 0.1565], ["N", 0.0, 0.5, 0.1693], ["N", 0.1667, 0.8333, 0.1693], ["N", 0.0, 0.0, 0.1693], ["N", 0.1667, 0.3333, 0.1693], ["N", 0.3333, 0.6667, 0.1693], ["N", 0.3333, 0.1667, 0.1693], ["N", 0.5, 0.5, 0.1693], ["N", 0.6667, 0.8333, 0.1693], ["N", 0.5, 0.0, 0.1693], ["N", 0.6667, 0.3333, 0.1693], ["N", 0.8333, 0.6667, 0.1693], ["N", 0.8333, 0.1667, 0.1693], ["Ga", 0.0, 0.5, 0.2086], ["Ga", 0.1667, 0.8333, 0.2086], ["Ga", 0.0, 0.0, 0.2086], ["Ga", 0.1667, 0.3333, 0.2086], ["Ga", 0.3333, 0.6667, 0.2086], ["Ga", 0.3333, 0.1667, 0.2086], ["Ga", 0.5, 0.5, 0.2086], ["Ga", 0.6667, 0.8333, 0.2086], ["Ga", 0.5, 0.0, 0.2086], ["Ga", 0.6667, 0.3333, 0.2086], ["Ga", 0.8333, 0.6667, 0.2086], ["Ga", 0.8333, 0.1667, 0.2086], ["N", 0.1667, 0.6667, 0.2215], ["N", 0.3333, 1.0, 0.2215], ["N", 0.1667, 0.1667, 0.2215], ["N", 0.3333, 0.5, 0.2215], ["N", 0.5, 0.8333, 0.2215], ["N", 0.5, 0.3333, 0.2215], ["N", 0.6667, 0.6667, 0.2215], ["N", 0.8333, 1.0, 0.2215], ["N", 0.6667, 0.1667, 0.2215], ["N", 0.8333, 0.5, 0.2215], ["N", 0.0, 0.8333, 0.2215], ["N", 1.0, 0.3333, 0.2215], ["H", 0.3333, 1.0, 0.242], ["H", 0.1667, 0.1667, 0.242], ["H", 0.3333, 0.5, 0.242], ["H", 0.5, 0.8333, 0.242], ["H", 0.6667, 0.6667, 0.242], ["H", 0.6667, 0.1667, 0.242], ["H", 0.8333, 0.5, 0.242], ["H", 0.0, 0.8333, 0.242], ["H", 1.0, 0.3333, 0.242], ["N", 0.34, 0.3391, 0.589], ["Pr", 0.6107, 0.5048, 0.6179], ["O", 0.8013, 0.2166, 0.8055], ["O", 0.3539, 0.6872, 0.8767], ["O", 0.1374, 0.4916, 0.7888], ["O", 0.4408, 0.9545, 0.8685], ["Pr", 0.0802, 0.501, 0.7441], ["O", 0.6833, 0.745, 0.6364], ["N", 0.1186, 0.7079, 0.7124], ["O", 0.3315, 0.6115, 0.9627], ["O", 0.6458, 0.1558, 0.7341], ["N", 0.0875, 0.1776, 0.9687], ["O", 0.3014, 0.2455, 0.9006], ["Pr", 0.8451, 0.0253, 0.9458], ["Pr", 0.4646, 0.3536, 0.8097], ["Pr", 0.1927, 0.7421, 0.8596], ["O", 0.1176, 0.5018, 0.6545], ["O", 0.895, 0.6037, 0.6729], ["Pr", 0.1531, 0.2106, 0.7379], ["O", 0.9086, 0.8162, 0.8005], ["N", 0.7921, 0.1468, 0.9092], ["Pr", 0.5657, 0.0365, 0.8261], ["O", 0.5063, 0.5813, 0.7855], ["O", 0.9999, 0.4489, 0.6008], ["Pr", 0.0222, 0.6371, 0.6274], ["Pr", 0.1468, 0.0786, 0.8736], ["Pr", 0.7812, 0.2055, 0.6186], ["Pr", 0.9394, 0.337, 0.8797], ["Pr", 0.9114, 0.9273, 0.6269], ["N", 0.5739, 0.3502, 0.962], ["O", 0.3482, 0.6503, 0.6009], ["Pr", 0.1295, 0.0592, 0.7997], ["Be", 0.4918, 0.8391, 0.8747], ["O", 0.6292, 0.4484, 0.6617], ["Be", 0.2653, 0.9193, 0.8094], ["O", 0.3166, 0.8197, 0.8208], ["O", 0.5685, 0.5034, 0.7151], ["Pr", 0.2964, 0.6111, 0.6866], ["O", 0.1256, 0.8937, 0.8336], ["Pr", 0.5168, 0.81, 0.6322], ["N", 0.8488, 0.7679, 0.8544], ["Pr", 0.0484, 0.3003, 0.8164], ["O", 0.3355, 0.1726, 0.7166], ["Be", 0.6246, 0.0463, 0.9084], ["O", 0.389, 0.0812, 0.8097], ["O", 0.6304, 0.3054, 0.6011], ["Pr", 0.6691, 0.7511, 0.8174], ["Pr", 0.3339, 0.132, 0.9377], ["N", 0.8628, 0.0616, 0.7109], ["Pr", 0.719, 0.6894, 0.6823], ["O", 0.2873, 0.1295, 0.6584], ["Pr", 0.3558, 0.6963, 0.7887], ["Pr", 0.3738, 0.0514, 0.6245], ["O", 0.6578, 0.3727, 0.8365], ["Pr", 0.1949, 0.9557, 0.6936], ["O", 0.904, 0.4349, 0.7084], ["O", 0.5774, 0.884, 0.9042], ["O", 0.012, 0.4975, 0.8431], ["O", 0.8492, 0.4776, 0.9021], ["Be", 0.9811, 0.5922, 0.6973], ["Pr", 0.3914, 0.3404, 0.6829], ["O", 0.8573, 0.226, 0.9638], ["O", 0.2298, 0.9364, 0.8963], ["Pr", 0.2132, 0.4315, 0.6201], ["Pr", 0.0056, 0.765, 0.9314], ["N", 0.8947, 0.5347, 0.7612], ["Be", 0.395, 0.0039, 0.8932], ["O", 0.3915, 0.5186, 0.6511], ["O", 0.5234, 0.5362, 0.8443], ["N", 0.9349, 0.1003, 0.5934], ["O", 0.9938, 0.5187, 0.9596], ["Pr", 0.7166, 0.5376, 0.8709], ["Pr", 0.9775, 0.7701, 0.757], ["N", 0.5007, 0.0807, 0.919], ["O", 0.9677, 0.9535, 0.9121], ["Pr", 0.5912, 0.9986, 0.6968], ["O", 0.5501, 0.7688, 0.6921], ["Pr", 0.7966, 0.9364, 0.8797], ["O", 0.1416, 0.4235, 0.9032], ["N", 0.8121, 0.0669, 0.6536], ["N", 0.1921, 0.387, 0.7044], ["O", 0.3038, 0.2173, 0.772], ["Pr", 0.9545, 0.2935, 0.6825], ["Be", 0.7712, 0.4519, 0.6647], ["Pr", 0.1115, 0.4026, 0.9476], ["O", 0.373, 0.937, 0.7189], ["N", 0.2135, 0.8834, 0.957], ["Be", 0.958, 0.8126, 0.8304], ["O", 0.2028, 0.8956, 0.7785], ["Be", 0.2741, 0.7817, 0.7268], ["O", 0.9272, 0.909, 0.6742], ["Pr", 0.4055, 0.83, 0.9393], ["Pr", 0.5882, 0.5682, 0.9482], ["N", 0.601, 0.8991, 0.7893], ["Pr", 0.7004, 0.3944, 0.7349], ["Pr", 0.7395, 0.3082, 0.9366], ["O", 0.4276, 0.9247, 0.6578], ["O", 0.5509, 0.998, 0.6025], ["N", 0.3283, 0.6819, 0.7405], ["Pr", 0.415, 0.0943, 0.7575], ["O", 0.5702, 0.5594, 0.9042], ["N", 0.1733, 0.866, 0.6078], ["Pr", 0.777, 0.0826, 0.7643], ["O", 0.2326, 0.244, 0.833], ["O", 0.7889, 0.7856, 0.7298], ["Be", 0.8644, 0.0101, 0.6795], ["O", 0.6075, 0.3243, 0.7768], ["Pr", 0.5457, 0.6618, 0.7415], ["Be", 0.8985, 0.9397, 0.7202], ["O", 0.0528, 0.9711, 0.7275], ["N", 0.603, 0.9307, 0.9683], ["O", 0.6078, 0.8678, 0.8505], ["N", 0.8162, 0.7258, 0.9588], ["O", 0.7977, 0.3387, 0.6544], ["N", 0.8397, 0.6563, 0.6055], ["Pr", 0.8322, 0.4377, 0.8054], ["O", 0.965, 0.1449, 0.8588], ["Pr", 0.3631, 0.481, 0.8793], ["N", 0.0103, 0.1637, 0.7778]]}, "structure_after_r2scan": {"lattice_angstrom": [[9.567, 5.524, 0.0], [-9.567, 5.524, 0.0], [0.0, 0.0, 49.794]], "sites_fractional": [["Ga", 0.0031, 0.4894, 0.5642], ["Ga", 0.1632, 0.8425, 0.5707], ["Ga", 0.9915, 0.0061, 0.5638], ["Ga", 0.1834, 0.3289, 0.5614], ["Ga", 0.3334, 0.6695, 0.5647], ["Ga", 0.3383, 0.1876, 0.5644], ["Ga", 0.4789, 0.4802, 0.5616], ["Ga", 0.6632, 0.8252, 0.5561], ["Ga", 0.5123, 0.004, 0.5662], ["Ga", 0.6666, 0.3281, 0.5648], ["Ga", 0.8377, 0.6603, 0.5681], ["Ga", 0.8543, 0.1515, 0.5629], ["N", 0.1657, 0.6715, 0.5534], ["N", 0.3411, 0.0093, 0.5555], ["N", 0.164, 0.1572, 0.5488], ["N", 0.3316, 0.5076, 0.5483], ["N", 0.4989, 0.8342, 0.5509], ["N", 0.5088, 0.3327, 0.5483], ["N", 0.6596, 0.6536, 0.553], ["N", 0.826, 0.9849, 0.5457], ["N", 0.6825, 0.1658, 0.5528], ["N", 0.8366, 0.4946, 0.5519], ["N", 0.997, 0.8356, 0.5532], ["N", 0.0107, 0.3272, 0.5503], ["Ga", 0.166, 0.6682, 0.5132], ["Ga", 0.3335, 0.0012, 0.5137], ["Ga", 0.1662, 0.1649, 0.5105], ["Ga", 0.3327, 0.5015, 0.5102], ["Ga", 0.4978, 0.8336, 0.511], ["Ga", 0.5012, 0.3323, 0.5103], ["Ga", 0.6667, 0.6627, 0.5116], ["Ga", 0.8341, 0.0001, 0.5085], ["Ga", 0.6691, 0.1669, 0.5126], ["Ga", 0.8335, 0.4991, 0.5125], ["Ga", 0.0, 0.8339, 0.5133], ["Ga", 0.0016, 0.3333, 0.5113], ["N", 0.0, 0.5, 0.4985], ["N", 0.1667, 0.8333, 0.4985], ["N", 0.0, 0.0, 0.4985], ["N", 0.1667, 0.3333, 0.4985], ["N", 0.3333, 0.6667, 0.4985], ["N", 0.3333, 0.1667, 0.4985], ["N", 0.5, 0.5, 0.4985], ["N", 0.6667, 0.8333, 0.4985], ["N", 0.5, 0.0, 0.4985], ["N", 0.6667, 0.3333, 0.4985], ["N", 0.8333, 0.6667, 0.4985], ["N", 0.8333, 0.1667, 0.4985], ["Ga", 0.0, 0.5, 0.4592], ["Ga", 0.1667, 0.8333, 0.4592], ["Ga", 0.0, 0.0, 0.4592], ["Ga", 0.1667, 0.3333, 0.4592], ["Ga", 0.3333, 0.6667, 0.4592], ["Ga", 0.3333, 0.1667, 0.4592], ["Ga", 0.5, 0.5, 0.4592], ["Ga", 0.6667, 0.8333, 0.4592], ["Ga", 0.5, 0.0, 0.4592], ["Ga", 0.6667, 0.3333, 0.4592], ["Ga", 0.8333, 0.6667, 0.4592], ["Ga", 0.8333, 0.1667, 0.4592], ["N", 0.1667, 0.6667, 0.4463], ["N", 0.3333, 1.0, 0.4463], ["N", 0.1667, 0.1667, 0.4463], ["N", 0.3333, 0.5, 0.4463], ["N", 0.5, 0.8333, 0.4463], ["N", 0.5, 0.3333, 0.4463], ["N", 0.6667, 0.6667, 0.4463], ["N", 0.8333, 1.0, 0.4463], ["N", 0.6667, 0.1667, 0.4463], ["N", 0.8333, 0.5, 0.4463], ["N", 0.0, 0.8333, 0.4463], ["N", 1.0, 0.3333, 0.4463], ["Ga", 0.1667, 0.6667, 0.407], ["Ga", 0.3333, 1.0, 0.407], ["Ga", 0.1667, 0.1667, 0.407], ["Ga", 0.3333, 0.5, 0.407], ["Ga", 0.5, 0.8333, 0.407], ["Ga", 0.5, 0.3333, 0.407], ["Ga", 0.6667, 0.6667, 0.407], ["Ga", 0.8333, 1.0, 0.407], ["Ga", 0.6667, 0.1667, 0.407], ["Ga", 0.8333, 0.5, 0.407], ["Ga", 0.0, 0.8333, 0.407], ["Ga", 1.0, 0.3333, 0.407], ["N", 0.0, 0.5, 0.3941], ["N", 0.1667, 0.8333, 0.3941], ["N", 0.0, 0.0, 0.3941], ["N", 0.1667, 0.3333, 0.3941], ["N", 0.3333, 0.6667, 0.3941], ["N", 0.3333, 0.1667, 0.3941], ["N", 0.5, 0.5, 0.3941], ["N", 0.6667, 0.8333, 0.3941], ["N", 0.5, 0.0, 0.3941], ["N", 0.6667, 0.3333, 0.3941], ["N", 0.8333, 0.6667, 0.3941], ["N", 0.8333, 0.1667, 0.3941], ["Ga", 0.0, 0.5, 0.3548], ["Ga", 0.1667, 0.8333, 0.3548], ["Ga", 0.0, 0.0, 0.3548], ["Ga", 0.1667, 0.3333, 0.3548], ["Ga", 0.3333, 0.6667, 0.3548], ["Ga", 0.3333, 0.1667, 0.3548], ["Ga", 0.5, 0.5, 0.3548], ["Ga", 0.6667, 0.8333, 0.3548], ["Ga", 0.5, 0.0, 0.3548], ["Ga", 0.6667, 0.3333, 0.3548], ["Ga", 0.8333, 0.6667, 0.3548], ["Ga", 0.8333, 0.1667, 0.3548], ["N", 0.1667, 0.6667, 0.342], ["N", 0.3333, 1.0, 0.342], ["N", 0.1667, 0.1667, 0.342], ["N", 0.3333, 0.5, 0.342], ["N", 0.5, 0.8333, 0.342], ["N", 0.5, 0.3333, 0.342], ["N", 0.6667, 0.6667, 0.342], ["N", 0.8333, 1.0, 0.342], ["N", 0.6667, 0.1667, 0.342], ["N", 0.8333, 0.5, 0.342], ["N", 0.0, 0.8333, 0.342], ["N", 1.0, 0.3333, 0.342], ["H", 0.3333, 1.0, 0.3215], ["H", 0.1667, 0.1667, 0.3215], ["H", 0.3333, 0.5, 0.3215], ["H", 0.5, 0.8333, 0.3215], ["H", 0.6667, 0.6667, 0.3215], ["H", 0.6667, 0.1667, 0.3215], ["H", 0.8333, 0.5, 0.3215], ["H", 0.0, 0.8333, 0.3215], ["H", 1.0, 0.3333, 0.3215], ["Ga", 0.9932, 0.5095, 0.9971], ["Ga", 0.1755, 0.8437, 0.9936], ["Ga", 0.0143, 0.0225, 0.9975], ["Ga", 0.1542, 0.3069, 0.0009], ["Ga", 0.3256, 0.6553, 0.9987], ["Ga", 0.3409, 0.1683, 0.007], ["Ga", 0.4948, 0.4986, 0.0098], ["Ga", 0.6539, 0.8456, 0.9981], ["Ga", 0.5151, 0.9916, 0.9979], ["Ga", 0.6506, 0.3403, 0.9971], ["Ga", 0.8349, 0.6842, 0.9952], ["Ga", 0.835, 0.1826, 0.0001], ["N", 0.165, 0.6714, 0.0105], ["N", 0.3456, 0.0015, 0.0111], ["N", 0.175, 0.1622, 0.0172], ["N", 0.3207, 0.4871, 0.0128], ["N", 0.4849, 0.8195, 0.0152], ["N", 0.4993, 0.3361, 0.0173], ["N", 0.6609, 0.6741, 0.0112], ["N", 0.834, 0.0076, 0.0109], ["N", 0.6631, 0.174, 0.0116], ["N", 0.8252, 0.5076, 0.0104], ["N", 0.0063, 0.8455, 0.0098], ["N", 0.005, 0.3445, 0.0128], ["Ga", 0.166, 0.6677, 0.0503], ["Ga", 0.3345, 0.9965, 0.0514], ["Ga", 0.1661, 0.1658, 0.0546], ["Ga", 0.3286, 0.499, 0.0528], ["Ga", 0.4981, 0.8316, 0.0528], ["Ga", 0.5013, 0.3324, 0.0553], ["Ga", 0.6703, 0.6715, 0.052], ["Ga", 0.8341, 0.0013, 0.0509], ["Ga", 0.6655, 0.1675, 0.0511], ["Ga", 0.8323, 0.5011, 0.0503], ["Ga", 0.0023, 0.836, 0.0498], ["Ga", 0.0002, 0.3359, 0.0517], ["N", 0.0, 0.5, 0.065], ["N", 0.1667, 0.8333, 0.065], ["N", 0.0, 0.0, 0.065], ["N", 0.1667, 0.3333, 0.065], ["N", 0.3333, 0.6667, 0.065], ["N", 0.3333, 0.1667, 0.065], ["N", 0.5, 0.5, 0.065], ["N", 0.6667, 0.8333, 0.065], ["N", 0.5, 0.0, 0.065], ["N", 0.6667, 0.3333, 0.065], ["N", 0.8333, 0.6667, 0.065], ["N", 0.8333, 0.1667, 0.065], ["Ga", 0.0, 0.5, 0.1043], ["Ga", 0.1667, 0.8333, 0.1043], ["Ga", 0.0, 0.0, 0.1043], ["Ga", 0.1667, 0.3333, 0.1043], ["Ga", 0.3333, 0.6667, 0.1043], ["Ga", 0.3333, 0.1667, 0.1043], ["Ga", 0.5, 0.5, 0.1043], ["Ga", 0.6667, 0.8333, 0.1043], ["Ga", 0.5, 0.0, 0.1043], ["Ga", 0.6667, 0.3333, 0.1043], ["Ga", 0.8333, 0.6667, 0.1043], ["Ga", 0.8333, 0.1667, 0.1043], ["N", 0.1667, 0.6667, 0.1172], ["N", 0.3333, 1.0, 0.1172], ["N", 0.1667, 0.1667, 0.1172], ["N", 0.3333, 0.5, 0.1172], ["N", 0.5, 0.8333, 0.1172], ["N", 0.5, 0.3333, 0.1172], ["N", 0.6667, 0.6667, 0.1172], ["N", 0.8333, 1.0, 0.1172], ["N", 0.6667, 0.1667, 0.1172], ["N", 0.8333, 0.5, 0.1172], ["N", 0.0, 0.8333, 0.1172], ["N", 1.0, 0.3333, 0.1172], ["Ga", 0.1667, 0.6667, 0.1565], ["Ga", 0.3333, 1.0, 0.1565], ["Ga", 0.1667, 0.1667, 0.1565], ["Ga", 0.3333, 0.5, 0.1565], ["Ga", 0.5, 0.8333, 0.1565], ["Ga", 0.5, 0.3333, 0.1565], ["Ga", 0.6667, 0.6667, 0.1565], ["Ga", 0.8333, 1.0, 0.1565], ["Ga", 0.6667, 0.1667, 0.1565], ["Ga", 0.8333, 0.5, 0.1565], ["Ga", 0.0, 0.8333, 0.1565], ["Ga", 1.0, 0.3333, 0.1565], ["N", 0.0, 0.5, 0.1693], ["N", 0.1667, 0.8333, 0.1693], ["N", 0.0, 0.0, 0.1693], ["N", 0.1667, 0.3333, 0.1693], ["N", 0.3333, 0.6667, 0.1693], ["N", 0.3333, 0.1667, 0.1693], ["N", 0.5, 0.5, 0.1693], ["N", 0.6667, 0.8333, 0.1693], ["N", 0.5, 0.0, 0.1693], ["N", 0.6667, 0.3333, 0.1693], ["N", 0.8333, 0.6667, 0.1693], ["N", 0.8333, 0.1667, 0.1693], ["Ga", 0.0, 0.5, 0.2086], ["Ga", 0.1667, 0.8333, 0.2086], ["Ga", 0.0, 0.0, 0.2086], ["Ga", 0.1667, 0.3333, 0.2086], ["Ga", 0.3333, 0.6667, 0.2086], ["Ga", 0.3333, 0.1667, 0.2086], ["Ga", 0.5, 0.5, 0.2086], ["Ga", 0.6667, 0.8333, 0.2086], ["Ga", 0.5, 0.0, 0.2086], ["Ga", 0.6667, 0.3333, 0.2086], ["Ga", 0.8333, 0.6667, 0.2086], ["Ga", 0.8333, 0.1667, 0.2086], ["N", 0.1667, 0.6667, 0.2215], ["N", 0.3333, 1.0, 0.2215], ["N", 0.1667, 0.1667, 0.2215], ["N", 0.3333, 0.5, 0.2215], ["N", 0.5, 0.8333, 0.2215], ["N", 0.5, 0.3333, 0.2215], ["N", 0.6667, 0.6667, 0.2215], ["N", 0.8333, 1.0, 0.2215], ["N", 0.6667, 0.1667, 0.2215], ["N", 0.8333, 0.5, 0.2215], ["N", 0.0, 0.8333, 0.2215], ["N", 1.0, 0.3333, 0.2215], ["H", 0.3333, 1.0, 0.242], ["H", 0.1667, 0.1667, 0.242], ["H", 0.3333, 0.5, 0.242], ["H", 0.5, 0.8333, 0.242], ["H", 0.6667, 0.6667, 0.242], ["H", 0.6667, 0.1667, 0.242], ["H", 0.8333, 0.5, 0.242], ["H", 0.0, 0.8333, 0.242], ["H", 1.0, 0.3333, 0.242], ["N", 0.3413, 0.3418, 0.5897], ["Pr", 0.6022, 0.4923, 0.621], ["O", 0.7897, 0.2042, 0.8044], ["O", 0.3434, 0.6972, 0.8822], ["O", 0.1033, 0.4656, 0.7883], ["O", 0.4376, 0.9584, 0.8667], ["Pr", 0.0666, 0.5007, 0.7431], ["O", 0.6757, 0.7335, 0.6362], ["N", 0.1291, 0.7019, 0.7105], ["O", 0.3278, 0.6092, 0.9617], ["O", 0.6487, 0.1674, 0.7337], ["N", 0.0843, 0.1795, 0.9684], ["O", 0.303, 0.2574, 0.9008], ["Pr", 0.8385, 0.0319, 0.9443], ["Pr", 0.4595, 0.3532, 0.8091], ["Pr", 0.1882, 0.7536, 0.8578], ["O", 0.1236, 0.5092, 0.6545], ["O", 0.9017, 0.6234, 0.6722], ["Pr", 0.1467, 0.1986, 0.7388], ["O", 0.9022, 0.8002, 0.8028], ["N", 0.7927, 0.1562, 0.9096], ["Pr", 0.564, 0.0184, 0.8233], ["O", 0.4955, 0.5663, 0.7856], ["O", 0.0086, 0.4477, 0.6003], ["Pr", 0.0142, 0.6208, 0.6285], ["Pr", 0.1382, 0.0849, 0.8741], ["Pr", 0.7738, 0.2029, 0.619], ["Pr", 0.9352, 0.344, 0.8784], ["Pr", 0.908, 0.8929, 0.6251], ["N", 0.5591, 0.3413, 0.9629], ["O", 0.3617, 0.6623, 0.6015], ["Pr", 0.1355, 0.0422, 0.8014], ["Be", 0.4833, 0.8412, 0.8749], ["O", 0.6319, 0.4457, 0.6651], ["Be", 0.2877, 0.9093, 0.8004], ["O", 0.305, 0.8047, 0.8176], ["O", 0.5602, 0.5088, 0.7163], ["Pr", 0.293, 0.609, 0.6886], ["O", 0.0997, 0.9012, 0.8411], ["Pr", 0.5306, 0.8283, 0.6354], ["N", 0.8197, 0.7609, 0.8558], ["Pr", 0.0287, 0.2676, 0.8147], ["O", 0.3377, 0.1726, 0.7177], ["Be", 0.6254, 0.0538, 0.9076], ["O", 0.3917, 0.0657, 0.8059], ["O", 0.6167, 0.2951, 0.6011], ["Pr", 0.6586, 0.7382, 0.8177], ["Pr", 0.3388, 0.1384, 0.9359], ["N", 0.8517, 0.0633, 0.7092], ["Pr", 0.7059, 0.6869, 0.6828], ["O", 0.2951, 0.1317, 0.6594], ["Pr", 0.3331, 0.6539, 0.7901], ["Pr", 0.3657, 0.0429, 0.6255], ["O", 0.6605, 0.3913, 0.8344], ["Pr", 0.2122, 0.9562, 0.6944], ["O", 0.8925, 0.4398, 0.7055], ["O", 0.5809, 0.8941, 0.9033], ["O", 0.0042, 0.5171, 0.8442], ["O", 0.8395, 0.4783, 0.9024], ["Be", 0.9838, 0.6006, 0.696], ["Pr", 0.3885, 0.3404, 0.6848], ["O", 0.853, 0.2302, 0.9643], ["O", 0.2297, 0.9425, 0.8963], ["Pr", 0.2295, 0.4483, 0.621], ["Pr", 0.0029, 0.7759, 0.9296], ["N", 0.891, 0.5468, 0.7604], ["Be", 0.3933, 0.0083, 0.8915], ["O", 0.3989, 0.5175, 0.6531], ["O", 0.5009, 0.5293, 0.8441], ["N", 0.9231, 0.082, 0.5943], ["O", 0.989, 0.517, 0.9598], ["Pr", 0.7025, 0.5332, 0.871], ["Pr", 0.9643, 0.7781, 0.7575], ["N", 0.5019, 0.0867, 0.9173], ["O", 0.9605, 0.956, 0.9116], ["Pr", 0.5911, 0.0053, 0.6974], ["O", 0.5432, 0.7705, 0.693], ["Pr", 0.7862, 0.9341, 0.8786], ["O", 0.1308, 0.418, 0.9025], ["N", 0.756, 0.0559, 0.6553], ["N", 0.1771, 0.3778, 0.7053], ["O", 0.2993, 0.2159, 0.7729], ["Pr", 0.9529, 0.2983, 0.6826], ["Be", 0.7822, 0.4639, 0.6662], ["Pr", 0.1042, 0.4005, 0.9468], ["O", 0.375, 0.9322, 0.7216], ["N", 0.2115, 0.8823, 0.9563], ["Be", 0.9404, 0.8097, 0.8339], ["O", 0.1982, 0.8896, 0.7753], ["Be", 0.2744, 0.7775, 0.729], ["O", 0.9028, 0.9122, 0.6716], ["Pr", 0.3999, 0.828, 0.9366], ["Pr", 0.5829, 0.5683, 0.9487], ["N", 0.5948, 0.881, 0.7863], ["Pr", 0.6961, 0.4047, 0.7348], ["Pr", 0.7352, 0.3102, 0.9359], ["O", 0.4066, 0.92, 0.6597], ["O", 0.5464, 0.9987, 0.6033], ["N", 0.3179, 0.6701, 0.7435], ["Pr", 0.4223, 0.1052, 0.7567], ["O", 0.5644, 0.5662, 0.9049], ["N", 0.153, 0.8637, 0.6087], ["Pr", 0.7716, 0.0747, 0.7633], ["O", 0.2217, 0.2284, 0.8325], ["O", 0.7864, 0.7921, 0.7282], ["Be", 0.8381, 0.0084, 0.6774], ["O", 0.6055, 0.326, 0.7765], ["Pr", 0.5476, 0.6772, 0.743], ["Be", 0.8967, 0.9428, 0.7164], ["O", 0.0491, 0.969, 0.7233], ["N", 0.5981, 0.9251, 0.9675], ["O", 0.5904, 0.8538, 0.8498], ["N", 0.8132, 0.7236, 0.9588], ["O", 0.8237, 0.3744, 0.6497], ["N", 0.8303, 0.6473, 0.6055], ["Pr", 0.8353, 0.4376, 0.8042], ["O", 0.9519, 0.1445, 0.8585], ["Pr", 0.3593, 0.489, 0.881], ["N", 0.9958, 0.1251, 0.7786]]}, "definitions": "The barrier for holes is the channel's valence edge less the insulator's, and that for electrons is the insulator's conduction edge less the channel's. By our own rule, the glass's valence edge passes over one filled level for every 20 anions, which in oxides usually puts it 0.2 to 0.7 eV under the highest, and with nitrogen can put it further. Its conduction edge passes over up to as many empty levels that are spread over fewer than ten atoms.", "run_times": ["r²SCAN and HSE06 on the channel's crystal in our DFT code (4 atoms): 11 s on 16 vCPUs (Intel Xeon).", "melt, quench and vibrations of the glass with PET-MAD, 6 runs (100 atoms): 1,668 to 1,767 s each on 4 vCPUs (AMD EPYC).", "r²SCAN relaxation of the glass in our DFT code, 6 runs (100 atoms): 410 to 947 s each on 16 vCPUs (AMD EPYC, Intel Xeon).", "levels of the glass in our DFT code, once with HSE06 and twice with dielectric-dependent PBE0, 6 runs (100 atoms): 228 to 587 s each on 16 vCPUs (AMD EPYC, Intel Xeon).", "melt and quench of the insulator on the channel with PET-MAD, 10 runs (287 atoms): 1,075 to 1,785 s each on 16 vCPUs (AMD EPYC).", "r²SCAN relaxation of the stack in our DFT code, 10 runs (377 atoms): 597 to 1,697 s each on 16 vCPUs (AMD EPYC, Intel Xeon)."]}